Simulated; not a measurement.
{"formula": "OsB2", "space_group": "Pmmn", "property": "the elastic constants, and the bulk, shear and Young's moduli", "method": {"name": "small strains, starting from the crystal as relaxed in r²SCAN", "program": "our DFT code", "run_in": "r²SCAN", "as_run": ["Our DFT code strained the relaxed crystal, in r²SCAN."], "in_general": "The cell is strained slightly along each independent direction, its atoms are relaxed, and the elastic constants are read from the stresses, in the ground state's own method and magnetic order. The moduli are Hill's means for a dense polycrystal at 0 K. They say how a perfect crystal gives at first, and nothing of when it yields or breaks. Our DFT code, VASP or ABINIT gives the forces and stresses, and our own scripts fit the constants to them. Outside our DFT code they also relax the atoms, and they correct VASP's stress for its cutoff."}, "notes": ["Our DFT code strained the relaxed crystal, in r²SCAN."], "structure": {"origin_choice": 2, "cell": {"a": 2.876, "b": 4.683, "c": 4.075}, "sites": [["Os", "2a", 0.25, 0.25, 0.1561], ["B", "4e", 0.25, 0.0557, 0.6388]], "relaxed_in": "r²SCAN", "starting_structure": "a measured one from the Crystallography Open Database"}, "values": {"bulk_modulus_in_GPa": 324, "shear_modulus_in_GPa": 180, "Young's_modulus_in_GPa": 456}, "notes_on_the_results": {"notes": ["Elastic constants in GPa (atoms relaxed under strains of about 2%, x along a and y in the plane of a and b): C₁₁ = 569, C₁₂ = 179, C₁₃ = 129, C₂₂ = 596, C₂₃ = 186, C₃₃ = 790, C₄₄ = 190, C₅₅ = 87.1, C₆₆ = 207.", "A polycrystal, by Hill's mean: bulk modulus 324 GPa, shear modulus 180 GPa, Young's modulus 456 GPa, Poisson's ratio 0.27."]}, "run_times": {"this_calculation": ["Our DFT code, r²SCAN relaxation in a fixed cell for the elastic constants, 6 runs (6 atoms, 5,865 k-points): from 58 s (4 steps) to 1.7 min (6 steps) on 16 vCPUs (AMD EPYC), summing to 7.9 min."]}}